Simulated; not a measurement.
{"formula": "Sr5CaAl2O8F2", "space_group": "Fmm2", "property": "Seebeck coefficient against doping and temperature", "of": {"carriers": "electrons"}, "method": {"name": "Boltzmann equation at a constant relaxation time, on HSE06's bands with spin–orbit coupling, as our own script fitted them to its levels and r²SCAN's", "program": "The DFT code and BoltzTraP2 26.3.1", "known_error": "In our only tests with gaps over 1 eV in r²SCAN, on three oxides and TiCoSb, whose gaps reach 2.2 eV, it fell short of all 14 measured coefficients, typically by a third."}, "notes": ["BoltzTraP2 interpolated the bands from 104 k-points that symmetry leaves distinct, and misses further points near the edges by about 2 meV.", "Each mass is that of one parabolic band with as many electrons and the same conductivity or Seebeck coefficient.", "The values without an axis are for grains of all orientations side by side.", "While one sign of carrier conducts, the coefficient depends on how the relaxation time changes with energy, and not on its length. The second set of values has scattering in proportion to the density of states, which in doped crystals missed measurements by more, nearly always falling short, and sometimes had the wrong sign.", "The highest power factor is sought among the dopings of 10¹⁷ to 10²¹ per cm³ that give the coefficient the carriers' own sign, and leave the Fermi level within 0.5 eV of the gap.", "Doping only moves the Fermi level in the static crystal's bands, which is crude at 10²¹ per cm³. Phonon drag and polarons are left out, and whether the crystal can be so doped or so heated isn't calculated.", "The remaining notes are on the crystal's structure and ground state.", "The gap in r²SCAN is typically 20 to 30% too narrow, by our tests."], "caution": "Some of these results are doubtful; see the notes after them.", "values": {"net_doping_per_cm3": [1e+18, 1e+19, 1e+20, 1e+21], "seebeck_coefficient_microvolt_per_K": {"300 K": [-378, -190, -56, null], "600 K": [-467, -272, -105, null], "900 K": [-521, -325, -147, null]}, "seebeck_coefficient_with_scattering_by_density_of_states_microvolt_per_K": {"300 K": [-329, -149, -32, null], "600 K": [-418, -225, -68, null], "900 K": [-468, -273, -98, null]}, "seebeck_coefficient_by_axis_microvolt_per_K": {"a": {"300 K": [-377, -189, -56, null], "600 K": [-467, -272, -106, null], "900 K": [-520, -324, -145, null]}, "b": {"300 K": [-378, -190, -55, null], "600 K": [-466, -271, -104, null], "900 K": [-520, -324, -146, null]}, "c": {"300 K": [-378, -190, -56, null], "600 K": [-467, -272, -107, null], "900 K": [-522, -326, -149, null]}}, "conductivity_over_relaxation_time_1e18_per_ohm_m_s": {"300 K": [0.068, 0.68, 6.4, null], "600 K": [0.066, 0.66, 6.2, null], "900 K": [0.063, 0.63, 6.0, null]}, "conductivity_over_relaxation_time_by_axis_1e18_per_ohm_m_s": {"a": {"300 K": [0.069, 0.68, 6.4, null], "600 K": [0.067, 0.66, 6.3, null], "900 K": [0.064, 0.63, 6.0, null]}, "b": {"300 K": [0.068, 0.68, 6.3, null], "600 K": [0.066, 0.66, 6.2, null], "900 K": [0.063, 0.62, 5.9, null]}, "c": {"300 K": [0.068, 0.68, 6.4, null], "600 K": [0.067, 0.66, 6.3, null], "900 K": [0.064, 0.64, 6.1, null]}}, "fermi_level_above_the_conduction_band_bottom_eV": {"300 K": [-0.05, 0.02, 0.19, null], "600 K": [-0.15, -0.02, 0.17, null], "900 K": [-0.28, -0.09, 0.15, null]}, "conductivity_mass_in_electron_masses": {"300 K": [0.41, 0.41, 0.44, null], "600 K": [0.42, 0.43, 0.45, null], "900 K": [0.44, 0.45, 0.47, null]}, "seebeck_mass_in_electron_masses": {"300 K": [0.41, 0.41, 0.41, null], "600 K": [0.41, 0.41, 0.41, null], "900 K": [0.41, 0.41, 0.42, null]}, "highest_power_factor_over_relaxation_time_1e10_W_per_m_K2_s": {"300 K": 2.6, "600 K": 7.1, "900 K": 13}, "doping_at_that_power_factor_per_cm3": {"300 K": 2e+19, "600 K": 6e+19, "900 K": 1e+20}, "seebeck_coefficient_at_that_power_factor_microvolt_per_K": {"300 K": -137, "600 K": -136, "900 K": -134}, "gap_of_these_bands_eV": 6.0}, "structure": {"cell": {"a": 9.514, "b": 11.077, "c": 9.41}, "sites": [["Sr", "4a", 0, 0, 0], ["Sr", "8b", 0.25, 0.25, 0.0903], ["Sr", "8d", 0.1678, 0, 0.3359], ["Ca", "4a", 0, 0, 0.6623], ["Al", "8c", 0, 0.2497, 0.3366], ["O", "8c", 0, 0.1471, 0.4831], ["O", "8c", 0, 0.1466, 0.1934], ["O", "16e", 0.1418, 0.1473, 0.8327], ["F", "8d", 0.2441, 0, 0.5872]], "relaxed_in": "r²SCAN", "starting_structure": "a calculated one from the Materials Project"}, "ground_state": {"method": "r²SCAN", "program": "dft", "energy_above_hull_meV_per_atom": 9, "magnetic_order": "none"}, "notes_on_the_results": {"notes": ["The bands are r²SCAN's, corrected by a fit to HSE06's own levels at 37 k-points. Near the edges the fit misses a point that is left out of it by about 4 meV, on average.", "The bands have a gap of 6.00 eV, against a gap of 5.14 eV in r²SCAN with spin–orbit coupling.", "Within 0.3 eV of their bottom, the conduction bands have minima at Γ (one valley).", "A null Seebeck coefficient at one doping is where the Fermi level would lie over 0.5 eV beyond the gap, which wasn't calculated."]}, "run_times": {"this_property": ["r²SCAN+SOC single point with band energies, 4 runs (18 atoms, 36 k-points): from 17 s (bands at 9 k-points) to 69 s (bands at 89 k-points) on 16 vCPUs (AMD EPYC), summing to 2.3 min.", "Gaussian-process model of a hybrid's correction to the bands, 3 runs: 2 s each on 4 vCPUs (AMD EPYC), summing to 6 s.", "HSE06+SOC single point with band energies, 2 runs (18 atoms, 16 k-points, light settings): 2.7 min (bands at 12 k-points) and 2.9 min (bands at 18 k-points) on 16 vCPUs (AMD EPYC).", "BoltzTraP2, band interpolation and Boltzmann transport (18 atoms, 26 bands, 104 irreducible k-points): 12 s on 4 vCPUs (AMD EPYC).", "BoltzTraP2, band interpolation and search for valleys (18 atoms, 26 bands, 104 irreducible k-points): 4 s on 4 vCPUs (AMD EPYC).", "Together these used 2.1 vCPU-hours."]}}